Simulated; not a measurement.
{"formula": "NaAl(SeO4)2", "space_group": "C2/m", "property": "refractive index and optical absorption", "method": {"name": "r²SCAN by independent particles, moved to HSE06's gap, without excitons, local fields, phonons or spin–orbit coupling", "program": "dft", "known_error": "In our tests on 54 crystals with direct gaps over 1.2 eV, it missed the refractive index measured below the gap by 3% on average, while Abbe numbers were about a quarter too high, and absorption near the edge was often only half the measured."}, "notes": ["Coordinates of k are in the reciprocal axes of the conventional cell.", "The remaining notes are on the crystal's structure and ground state.", "The gap in r²SCAN is typically 20 to 30% too narrow, by our tests."], "values": {"refractive_index_at_long_wavelengths": 1.69, "electronic_permittivity": 2.84, "refractive_index_at_589_nm": 1.7, "refractive_index_at_589_nm_by_polarisation": {"along a": 1.69, "along b": 1.69, "along c": 1.73}, "birefringence_at_long_wavelengths": 0.045, "birefringence_at_589_nm": 0.047, "abbe_number": 55, "onset_of_direct_absorption_at_1_per_μm_eV": 5.94, "onset_above_band_gap_eV": 0.6, "onset_of_direct_absorption_at_10_per_μm_eV": 6.7, "direct_absorption_at_589_nm_per_μm": 0, "efficiency_of_an_ideal_solar_cell_0.5_μm_thick_by_direct_absorption_percent": 0.0}, "structure": {"cell": {"a": 8.071, "b": 5.309, "c": 7.074, "beta": 92.5}, "sites": [["Na", "2a", 0, 0, 0], ["Al", "2c", 0, 0, 0.5], ["Se", "4i", 0.3639, 0, 0.7181], ["O", "4i", 0.2288, 0, 0.5375], ["O", "4i", 0.2912, 0, 0.9256], ["O", "8j", 0.0164, 0.2477, 0.3039]], "relaxed_in": "r²SCAN", "starting_structure": "a calculated one, made by putting other elements into a structure from the Materials Project or the Crystallography Open Database and relaxing it with the learned potential PET-OMat"}, "ground_state": {"method": "r²SCAN", "program": "dft", "energy_above_hull_meV_per_atom": 0, "magnetic_order": "none"}, "notes_on_the_results": {"notes": ["Every transition is moved up by 1.32 eV, which makes the least direct gap 5.60 eV, as in HSE06. The band gap in HSE06 is 5.34 eV, and without phonons nothing is absorbed between the two.", "The transition across r²SCAN's least direct gap, at a point near k = (0.05, 0, −0.09), is weak: its Kane energy 2|p|²/m is 0.11 eV, as a mean over polarisations. The first transition at that point whose mean Kane energy is 1 eV or more lies 0.86 eV higher.", "Direct absorption that is under 1 per μm, but can still matter in a thick piece, begins at the least direct gap of 5.60 eV.", "Some polarisation reaches 1 per μm at 5.72 eV, and at 6.58 eV all of them do, a spread of 0.87 eV. The first polarisation lies along b and the last at 26° from c, 90° apart.", "Up to 13 eV, the mean ε₂, smoothed by 0.1 eV, has peaks of 2.3 at 7.7 eV, 4.0 at 10.1 eV and 3.5 at 12.1 eV.", "The onsets share the error of HSE06's gap. In our tests on crystals other than halides to which it gave 4 to 6 eV, HSE06 missed 14 measured band gaps by 0.4 eV on average, nearly always too narrow, and 28 edges of absorption by as much, either way."]}, "run_times": {"this_property": ["HSE06 single point with band energies (12 atoms, 48 k-points, bands at 5 k-points): 23 s on 16 vCPUs (Intel Xeon).", "r²SCAN single point with independent-particle optics (12 atoms, 120 k-points, 60-point k-mesh for the optics, 81 bands, k·p interpolation between the k-points): 60 s on 4 vCPUs (Intel Xeon).", "r²SCAN single point with independent-particle optics (12 atoms, 120 k-points, 1 k-point for the optics, 21 empty bands): 22 s on 4 vCPUs (Intel Xeon).", "Together these used 12 vCPU-minutes."]}}